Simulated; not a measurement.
{"material": "A free film of monoclinic (P2₁/c) Hf0.5Zr0.5O2 with (110) faces, 8 layers of cations thick, at its crystal's own lattice, with 3 × (NH3 taken up) on each face of the cell", "series": ["A free film of monoclinic (P2₁/c) Hf0.5Zr0.5O2 with (110) faces, 8 layers of cations thick, at its crystal's own lattice, with both faces ended alike. What changes is the ending.", "A free film of a compound in the phase monoclinic (P2₁/c) with (110) faces, 8 layers of cations thick, at its crystal's own lattice, with 3 × (NH3 taken up) on each face of the cell. What changes is the compound.", "A free film of Hf0.5Zr0.5O2 with faces that come from the fluorite cube's {110}, 8 layers of cations thick, at its crystal's own lattice, with 3 × (NH3 taken up) on each face of the cell. What changes is the phase and its face.", "A free film of monoclinic (P2₁/c) Hf0.5Zr0.5O2 with (110) faces, 8 layers of cations thick, at its crystal's own lattice, with n × (NH3 taken up) on each face of the cell. What changes is the number n."], "method": "Plane-wave PAW DFT in VASP 6.6.1, with static nuclei and a 600 eV cutoff, on a neutral periodic film of Zr8Hf8O32H18N6 with 14 Å of vacuum and a dipole correction. It was cut from the crystal's r²SCAN+rVV10 structure (indexed on a cell of 5.109, 5.208 and 5.269 Å at 90.0°, 99.2° and 90.0°), with a face of 5.269 × 7.295 Å at 96.4°. Hf and Zr fill alternate planes, which cross the film. Energies are on a 2×1 k-mesh that is shifted off Γ. Levels are on a 2×2 one with Γ, which can miss a band's edge, and so are HSE06's energies, as differences from r²SCAN+rVV10's. One-shot HSE06 is HSE06's energy and levels on r²SCAN+rVV10's orbitals, without self-consistency. There is no vibrational energy, substrate or electrode. The learned potential PET-MAD, with an electrostatic term of ours, relaxed 1931 arrangements of a face on 1 cut of the crystal, with the inside held, and then 48 whole films. With its steps, r²SCAN+rVV10 relaxed 3 structures, and this is the lowest that keeps the phase. The others ended +0.04 and +0.11 eV from it. No larger cell was searched, and no other phase unless the film fell into it. Every atom was free, with no symmetry. The other functionals' values are single points on that structure and on its crystal's. By our own marks, a film keeps its phase if at most a twentieth of its middle layers' bonds break, as few are new, and as vectors they lie within 0.42 Å of the crystal's on average. A bond that moves by over 1.2 Å counts as broken.", "known_errors": ["r²SCAN+rVV10's adsorption energies of water, with no vibrations, against 10 heats measured on oxides' powders: 39% off on average (our mark is 25%), and 10 are too large in size; the changes between them are 59% off (mark 50%), and 26 of 33 go the right way. This missed our marks.", "r²SCAN+rVV10's adsorption energies of water and ammonia, with no vibrations, against 6 from thermal desorption off single faces of TiO2 and MgO: 24% off on average (our mark is 25%), and 5 are too large in size; the changes between them are 40% off (mark 50%), and 6 of 6 go the right way. This met our marks.", "r²SCAN+rVV10's surface energies with water, against 7 measured on powders: 62% off on average (our mark is 25%), and 0 are too large in size; the changes between them are 92% off (mark 50%), and 13 of 17 go the right way. This missed our marks.", "The crystals' ionisation energies in HSE06, one-shot or self-consistent, against 9 from photoemission on oxides and GaN: 7% off on average (our mark is 10%), and 3 are too large in size; the changes between them are 71% off (mark 50%), and 24 of 27 go the right way. This missed our marks.", "A search with twice the effort, from another seed, found a lower form, by over 0.02 J/m², in 3 of 34 films with an ending or moved ions that keep their phase. The largest gain was 0.09 J/m², or 8% of their mean surface energy.", "The records give the forms so found, but a film with no such start may have missed as much.", "With hydrogen on the faces, the levels depend on which of several nearly tied arrangements is lowest. In 33 of our first 94 watered films with several forms, those within 0.1 eV of each other differed by over 0.5 eV in the vacuum's step, and by up to 1.9 eV, or 30% of an ionisation energy.", "In PBEsol, Quantum ESPRESSO's energies for each area differ from VASP's by 1.1% on average, in 82 of our bare films.", "On average over the 306 of our bare Hf0.5Zr0.5O2 films that had both, one-shot HSE06 differs from self-consistent HSE06 by 0.2% in the energy for each area, +0.05 eV (+0.6%) in the ionisation energy and +0.13 eV (+2.4%) in the gap."], "doubts": ["Some of these results are doubtful; see the notes after them."], "thickness_at_the_crystal's_density_nm": 1.45, "r²SCAN+rVV10_phase": "Of the 78 bonds that its middle has as cut, it has broken 0, and it has made 0 new. As vectors they lie 0.04 Å from the crystal's. The coordination there is 6.7. So it keeps its phase.", "energies": {"about": "The film's energy over that of its crystal and the gases, for the area of its two faces, so it's their mean. The cell takes up 6 NH3, as free molecules at 0 K.", "surface_energy_J_per_m2": {"r²SCAN+rVV10": 0.344, "r²SCAN": 0.312, "PBEsol": 0.211, "LDA": 0.017, "one-shot HSE06": 0.342, "spread_as_percent_of_the_main_value": 95}, "the_compound's_usual_phase": "monoclinic (P2₁/c)", "the_film's_energy_over_that_phase's_crystal_and_the_gases_meV_per_cation": {"r²SCAN+rVV10": 103.1, "r²SCAN": 93.3, "PBEsol": 63.1, "LDA": 5.4, "one-shot HSE06": 102.1}, "its_own_crystal's_part_of_that_meV_per_cation": {"r²SCAN+rVV10": 0.4, "r²SCAN": 0.3, "PBEsol": 0.1, "LDA": 0.3, "one-shot HSE06": 0.1}, "coverage": "7.85 × (NH3 taken up) per nm²", "energy_of_the_change_from_the_bare_film_eV": {"for": "each (NH3 taken up)", "r²SCAN+rVV10": -1.16, "r²SCAN": -1.004, "PBEsol": -0.985, "LDA": -1.289, "one-shot HSE06": -0.875, "methods_agree_on_the_sign": "yes"}}, "r²SCAN+rVV10_stress": {"about": "The film's stress beyond its crystal's, as the mean of its two faces. It's positive where a face would shrink, and x is along the cell's first axis.", "surface_stress_N_per_m": {"xx": -0.53, "yy": 0.52, "xy": -0.2}}, "levels_eV": {"the_top's_vacuum_over_the_bottom's": {"r²SCAN+rVV10": -0.05, "r²SCAN": -0.05, "PBEsol": -0.04, "LDA": -0.04}, "about_the_edges": "Against the vacuum beside each face. The film's own edges are its last filled and first empty levels, wherever in the film they lie. The crystal's edges are those of the bulk, placed by the mean potential at the middle layers' cations, so they leave out surface states and confinement.", "the_film's_own_edges": {"r²SCAN+rVV10": {"top": {"ionisation_energy": 5.35, "electron_affinity": 1.11}, "bottom": {"ionisation_energy": 5.4, "electron_affinity": 1.16}, "gap": 4.25}, "one-shot HSE06": {"top": {"ionisation_energy": 6.06, "electron_affinity": 0.65}, "bottom": {"ionisation_energy": 6.11, "electron_affinity": 0.7}, "gap": 5.4}}, "the_crystal's_edges": {"r²SCAN+rVV10": {"top": {"ionisation_energy": 5.49, "electron_affinity": 1.17}, "bottom": {"ionisation_energy": 5.54, "electron_affinity": 1.22}, "gap": 4.32}, "one-shot HSE06": {"top": {"ionisation_energy": 6.22, "electron_affinity": 0.72}, "bottom": {"ionisation_energy": 6.27, "electron_affinity": 0.77}, "gap": 5.5}}, "change_in_the_crystal's_ionisation_energy_from_the_bare_film_as_the_faces'_mean": {"r²SCAN+rVV10": -0.61, "one-shot HSE06": -0.61, "methods_agree_on_the_sign": "yes"}, "a_triplet's_energy_over_this_state_in_r²SCAN+rVV10": "about 4.6. "}, "r²SCAN+rVV10_structure": {"about": "Coordinations are Hoppe's effective ones, with their weighted bond lengths. An anion's charge is Bader's, with its hydrogens'. A face's anions are those down to 1.2 Å under its outer layer of cations.", "space_group_within_0.05_A": "P1", "its_cut_leaves_two_like_faces": true, "the_crystal": {"coordination": 6.7, "bond_A": 2.134, "bader_charge_e": 2.66, "anions": ["4 O on 3 cations at 2.09 Å, -1.31 e", "4 O on 4 cations at 2.20 Å, -1.36 e"]}, "layers_of_cations_from_the_top": {"coordination": [6.3, 6.8, 6.7, 6.7, 6.7, 6.7, 6.8, 6.4], "bond_A": [2.125, 2.149, 2.131, 2.135, 2.135, 2.132, 2.147, 2.124], "bader_charge_e": [2.62, 2.65, 2.66, 2.66, 2.66, 2.66, 2.66, 2.62]}, "spacings_between_them_A": [1.44, 2.148, 1.491, 2.126, 1.492, 2.15, 1.439], "their_changes_from_the_crystal's_percent": [-4.8, 1.8, -1.4, 0.8, -1.3, 1.9, -4.9], "each_face's_anions_and_any_foreign_ones_inside": {"top": ["1 NH2 on 2 cations at 2.29 Å, -0.62 e", "1 NH3 on 0 cations, +0.01 e", "1 NH3 on 1 cation at 2.36 Å, +0.05 e", "4 O on 3 cations at 2.11 Å, -1.31 e", "1 OH on 1 cation at 2.04 Å, -0.71 e"], "bottom": ["1 NH2 on 2 cations at 2.27 Å, -0.62 e", "1 NH3 on 0 cations, +0.01 e", "1 NH3 on 1 cation at 2.32 Å, +0.06 e", "4 O on 3 cations at 2.11 Å, -1.32 e", "1 OH on 1 cation at 2.06 Å, -0.72 e"]}, "cell_A": [[5.269, 0.0, 0.0], [-0.817, 7.249, 0.0], [0.0, 0.0, 33.8]], "fractional_positions": {"H": "0.5300 0.4920 0.7923; 0.7642 0.4212 0.7666; 0.2446 0.7830 0.7627; 0.2177 0.2891 0.7592; 0.9322 0.7353 0.7587; 0.0774 0.9503 0.7495; 0.5424 0.5164 0.7433; 0.5539 0.0136 0.7132; 0.6338 0.8047 0.7127; 0.4032 0.9929 0.2878; 0.4954 0.7881 0.2876; 0.4928 0.2869 0.2568; 0.9509 0.8593 0.2510; 0.1031 0.0725 0.2424; 0.8010 0.5213 0.2401; 0.7903 0.0309 0.2385; 0.2743 0.3812 0.2323; 0.5105 0.3067 0.2077", "N": "0.6476 0.5229 0.7689; 0.0903 0.8111 0.7468; 0.5457 0.8971 0.6965; 0.4976 0.9049 0.3041; 0.9431 0.9989 0.2544; 0.3904 0.2789 0.2309", "O": "0.0968 0.2204 0.7421; 0.3642 0.5165 0.6923; 0.8807 0.5296 0.6891; 0.0614 0.0136 0.6703; 0.7189 0.2370 0.6550; 0.2501 0.3374 0.6308; 0.4013 0.7395 0.6280; 0.8961 0.7281 0.6280; 0.4712 0.0349 0.5866; 0.9705 0.0459 0.5850; 0.6243 0.4294 0.5833; 0.1403 0.5311 0.5620; 0.8225 0.7641 0.5446; 0.3362 0.8600 0.5250; 0.9829 0.2436 0.5217; 0.4850 0.2518 0.5196; 0.5498 0.5525 0.4799; 0.0518 0.5619 0.4775; 0.7037 0.9467 0.4755; 0.2179 0.0457 0.4553; 0.9015 0.2792 0.4375; 0.4175 0.3759 0.4172; 0.0642 0.7598 0.4142; 0.5633 0.7691 0.4130; 0.6338 0.0634 0.3714; 0.1395 0.0773 0.3714; 0.7884 0.4711 0.3692; 0.3184 0.5717 0.3450; 0.9828 0.7969 0.3292; 0.1535 0.2763 0.3104; 0.6713 0.2867 0.3076; 0.9251 0.5887 0.2570", "Hf": "0.0719 0.2956 0.6840; 0.6060 0.4982 0.6432; 0.1659 0.8015 0.5786; 0.7007 0.0170 0.5339; 0.2480 0.3182 0.4709; 0.7787 0.5331 0.4273; 0.3267 0.8353 0.3649; 0.8778 0.0584 0.3210", "Zr": "0.1565 0.7487 0.6793; 0.7076 0.9723 0.6349; 0.2551 0.2750 0.5724; 0.7865 0.4901 0.5289; 0.3330 0.7908 0.4660; 0.8687 0.0067 0.4213; 0.4282 0.3097 0.3566; 0.9630 0.5128 0.3153"}}, "notes_on_the_results": {"doubts": ["Some of its molecules are on no cation, and can turn at little cost, so its levels and the vacuum's step are those of just one of many nearly tied arrangements."]}, "run_times": ["a crystal's r²SCAN+rVV10 relaxation in VASP, with steps from PET-MAD, 2 runs (12 atoms): 255 to 263 s each on 16 vCPUs (AMD EPYC).", "a search of the faces with the learned potential PET-MAD, 5 runs (48 to 72 atoms): 259 to 1,358 s each on 16 vCPUs (AMD EPYC, Intel Xeon).", "a film's r²SCAN+rVV10 relaxation in VASP, with steps from PET-MAD, 4 runs (48 to 72 atoms): 281 to 903 s each on 16 vCPUs (AMD EPYC, Intel Xeon).", "relaxations with the learned potential PET-MAD, 2 runs (48 to 72 atoms): 29 to 51 s each on 8 vCPUs (AMD EPYC).", "a film's single points in VASP, in r²SCAN+rVV10, r²SCAN, PBEsol and the LDA, with Bader's charges by critic2, 2 runs (48 to 72 atoms): 765 to 823 s each on 16 vCPUs (AMD EPYC).", "a film's r²SCAN+rVV10 single point in VASP, as a triplet (72 atoms): 1,839 s on 16 vCPUs (Intel Xeon).", "a film's one-shot HSE06 single point in VASP, after one in r²SCAN+rVV10, 2 runs (48 to 72 atoms): 810 to 1,271 s each on 16 vCPUs (AMD EPYC).", "a crystal's single points in VASP, in r²SCAN+rVV10, r²SCAN, PBEsol and the LDA, with Bader's charges by critic2 (12 atoms): 167 s on 8 vCPUs (AMD EPYC).", "a crystal's one-shot HSE06 single point in VASP, after one in r²SCAN+rVV10, 3 runs (12 atoms): 180 to 282 s each on 8 vCPUs (AMD EPYC).", "a crystal's single points in VASP, in r²SCAN+rVV10, r²SCAN, PBEsol and the LDA, with Bader's charges by critic2, 2 runs (12 atoms): 261 to 322 s each on 16 vCPUs (AMD EPYC).", "a film's HSE06 single point in VASP, after one in r²SCAN+rVV10 (48 atoms): 5,384 s on 32 vCPUs (AMD EPYC).", "a crystal's HSE06 single point in VASP, after one in r²SCAN+rVV10 (12 atoms): 856 s on 32 vCPUs (AMD EPYC).", "a molecule's r²SCAN+rVV10 relaxation in VASP, and its single points in the other functionals (4 atoms): 344 s on 16 vCPUs (Intel Xeon)."]}